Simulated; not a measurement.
{"step": "Ta((CH3)3CN)(N(CH3)2)3* + H* → Ta((CH3)3CN)(N(CH3)2)2* + HN(CH3)2*", "face": "TaSi₂(10-12)", "about": "Part of a network of reactions for the thermal atomic layer deposition of TaSi2 on itself. The slab was cut from the crystal at rev-vdW-DF2's lattice (a = 4.800, c = 6.586 Å), and is 7.6 Å thick, with its lowest 52% of atoms held and Si outermost. In rev-vdW-DF2 it had the lowest surface energy of 24 endings of 6 low-index faces that aren't polar, each in its smallest cell, at chemical potentials midway between those of the film's equilibria with its two neighbouring solids. In rev-vdW-DF2's tests of this slab with Cl, CO and an adatom, a finer k-mesh than the energies' moved an energy of adsorption by up to 0.009 eV (0.6%), a wider cell (where the site was the same) by 0.01 eV (0.7%), and more held layers by 0.06 eV (3.8%), where the percentages are of those energies' mean size.", "method": "Plane-wave PAW DFT in our DFT code. rev-vdW-DF2 made the structures and vibrations, from starts that learned potentials proposed, and r²SCAN+rVV10, optB88-vdW and RPBE are single points on those structures. optB88-vdW is close kin to rev-vdW-DF2, so their agreement shows little, and RPBE has no dispersion, so it binds large fragments too weakly. A star marks what is adsorbed. Each fragment is alone in its cell on a clean face, where a film that grows is crowded and rough. Energies are electronic, with no zero-point energy unless they say so. The slab is Ta36Si80, with its lowest 60 atoms held, in a cell of 2.04 nm² by 27.5 Å, with a dipole correction. Its k-mesh is 2×2 shifted for structures and 2×2 shifted for energies, which are extrapolated from a Gaussian smearing of 0.2 eV. Each energy had a search for lower electronic states. rev-vdW-DF2's also tested for a magnet, and the other methods have spin only where it found one. Wavenumbers are with the slab held still, so by the reduced mass the stretch of a bond to one of its atoms is too low, by up to about half where that atom is much the lighter. Reactants and products are each at their lowest found, and apart, from runs that aren't among those timed here. For a metal complex that any cycle doses, a whole silane, H2, O2, O3 and N2O, that is only among the forms in which it lands from the gas. Atoms count as bonded within 1.22 times the sum of their covalent radii plus 0.1 Å, and hollows of different stacking aren't told apart.", "search": "The learned potential PET-MAD began 18 scans and 40 guesses with the bonds half made, and refined the lowest, which it also tried at 24 other places. Another learned potential climbed from 32 copies of the lowest tops. DFT tried 3 of the lowest paths, and a lower one may exist. Moves between sites and conformers are taken to be faster than the step. One calculator jumped between all these structures, which is the likely cause of any warning on its trajectory's energy.", "known_errors": ["Against 15 barriers of small molecules on Ru, Rh, Ir and NiAl, derived from measurements (three are those of functionals that match molecular beams, one of them RPBE), the mean absolute error was 0.41 eV (46% of the mean size) in rev-vdW-DF2, 0.50 (55%) in r²SCAN+rVV10, 0.35 (39%) in optB88-vdW and 0.16 (18%) in RPBE. On average rev-vdW-DF2 put the 7 from the gas 0.56 eV (77%) too low, the 5 splittings on the surface 0.29 eV (31%) too low and the 3 recombinations 0.28 eV (22%) too high. In rev-vdW-DF2, 29 differences between them of over 0.2 eV (0.87 on average) were 58% off, and 86% had the right sign. So rev-vdW-DF2 missed our pass mark (0.2 eV and 25%, with differences under 50% off and 85% right in sign). RPBE met it. Trends between faces are barely tested. No measured case had a halogen, a precursor or a large ligand, or was on Mo or a silicide.", "In all 26 whole reactions that were checked against tabulated enthalpies (of metal halides, carbonyls and RuO₄), all four methods put the way from the gaseous precursor to the film too far uphill, by a mean 1.6 to 1.9 eV a molecule (47% to 57% of the mean size). Their spread doesn't show this error, and how it's shared among the steps is unknown.", "A random 162 steps were searched again on PET-MAD alone, about three times as hard and from another seed. In rev-vdW-DF2 its top was over 0.1 eV lower (about 14% of a typical barrier) in 24, and that much higher in 11. Only 10 of the lower ones were converged saddles that lead to the products, and those were at most 0.5 eV lower.", "As a test of the program alone, VASP made r²SCAN+rVV10 single points on the same structures for 1099 steps of smaller fragments without spin. Its barriers differed from our DFT code's by a mean 0.004 eV (0.6% of their mean size), and by at most 0.03."], "outcome": "The top is a saddle that was converged on DFT's forces, with a negative curvature along its mode. DFT relaxations from its two sides gave the structures before and after it. Those could stop at 0.05 eV/Å, so either may be a shelf and no true minimum. It's the highest point of a path of several stages, not all of which DFT followed.", "top_above_the_reactants_eV": {"rev-vdW-DF2": 1.28, "r²SCAN+rVV10": 1.51, "optB88-vdW": 1.27, "RPBE": 1.16, "range": "0.35 eV, 27% of their mean size (0.24 eV without RPBE)"}, "reaction_energy_eV": {"rev-vdW-DF2": -1.16, "r²SCAN+rVV10": -1.2, "optB88-vdW": -0.96, "RPBE": -0.95, "range": "0.25 eV, 23% of their mean size (0.24 eV without RPBE)", "signs": "agree"}, "rates": {"about": "By transition-state theory, at kT/h over the highest in free energy of the top and the two sides, with no tunnelling, diffusion or count of equivalent paths. Where two fragments meet, a constant is per site, and is to be multiplied by both coverages. The adsorbate's atoms vibrate harmonically on a rigid slab, with imaginary modes and those under 50 cm⁻¹ raised to that, which understates the entropy of what is loosely bound.", "°C": [200, 300, 400], "forward": {"rev-vdW-DF2_zero_point_change_to_the_top_eV": -0.1, "rev-vdW-DF2_prefactor_over_the_top_at_300_°C_per_s": "2.6e+13", "log10_rate_constant_per_s": {"rev-vdW-DF2": [0.8, 3.1, 4.7], "r²SCAN+rVV10": [-1.6, 1.1, 3.0], "optB88-vdW": [0.9, 3.2, 4.7], "RPBE": [2.0, 4.1, 5.6], "range": [3.6, 3.0, 2.6], "range_without_RPBE": [2.5, 2.1, 1.7]}}, "backward": {"rev-vdW-DF2_zero_point_change_to_the_top_eV": -0.21, "rev-vdW-DF2_prefactor_over_the_top_at_300_°C_per_s": "6.7e+12", "log10_rate_constant_per_s": {"rev-vdW-DF2": [-10.9, -6.7, -3.8], "r²SCAN+rVV10": [-13.8, -9.1, -5.8], "optB88-vdW": [-8.7, -4.9, -2.2], "RPBE": [-7.5, -3.9, -1.4], "range": [6.3, 5.2, 4.4], "range_without_RPBE": [5.1, 4.2, 3.6]}}}, "in_rev-vdW-DF2": {"apart": {"Ta((CH3)3CN)(N(CH3)2)3*": "Ta to 2 Si and 1 Ta; N to 1 Si (×2)", "H*": "H to 1 Si and 1 Ta", "Ta((CH3)3CN)(N(CH3)2)2*": "Ta to 5 Si and 2 Ta; N to 1 Si and 1 Ta; N to 1 Si", "HN(CH3)2*": "N to 1 Si"}, "along_the_path": {"before": {"eV_against_the_top_on_the_structures_mesh": -0.44, "parting_Ta1–N20_Å": 2.03, "forming_N20–H43_Å": 2.83, "bonded": "Ta to 1 Si and 1 Ta; N to 1 Si; H to 1 Si and 1 Ta"}, "top": {"eV_against_the_top_on_the_structures_mesh": 0.0, "parting_Ta1–N20_Å": 2.16, "forming_N20–H43_Å": 1.69, "bonded": "Ta to 1 Si and 1 Ta; N to 1 Si; H to 1 Si"}, "after": {"eV_against_the_top_on_the_structures_mesh": -1.24, "parting_Ta1–N20_Å": 2.37, "forming_N20–H43_Å": 1.04, "bonded": "Ta to 1 Si and 1 Ta; N to 1 Si"}}, "at_the_top": {"bonds_to_the_slab_Å": {"Ta1–Ta(s)": [3.1], "Ta1–Si(s)": [3.23], "N29–Si(s)": [1.84], "H43–Si(s)": [1.8]}, "own_bonds_Å": {"C2–C6": 1.54, "C6–C7": 1.54, "C6–C11": 1.54, "Ta1–N15": 1.79, "C6–N15": 1.46, "Ta1–N20": 2.16, "C16–N20": 1.46, "N20–C21": 1.46, "Ta1–N29": 2.54, "C25–N29": 1.48, "N29–C30": 1.48, "Ta1–N38": 2.0, "C34–N38": 1.46, "N38–C39": 1.45}, "bader_charge_e": -0.41, "bader_charges_e": {"Ta1": 2.1, "C2": 0.02, "C6": 0.39, "C7": 0.02, "C11": 0.03, "N15": -1.14, "C16": 0.32, "N20": -1.07, "C21": 0.32, "C25": 0.3, "N29": -1.38, "C30": 0.3, "C34": 0.31, "N38": -1.11, "C39": 0.34}, "work_function_eV": {"clean": 4.95, "with_it": 4.02}, "d_band_centre_of_the_bonded_atoms_when_clean_eV": 0.62, "largest_move_of_a_slab_atom_Å": 0.17, "wavenumbers_cm-1": "951i 30 37 44 53 63 65 79 98 118 129 137 150 154 169 175 189 201 211 219 239 245 251 258 264 277 287 298 307 311 315 326 333 351 360 364 369 419 421 491 510 520 528 534 553 692 791 890 894 896 908 929 933 935 1008 1012 1017 1027 1030 1057 1062 1072 1099 1110 1112 1123 1129 1132 1134 1188 1190 1198 1206 1206 1231 1335 1336 1367 1380 1382 1383 1405 1405 1406 1408 1413 1418 1421 1423 1428 1430 1432 1433 1435 1439 1443 1447 1447 1450 1452 1460 1468 2859 2869 2873 2874 2891 2894 2900 2909 2922 2922 2934 2936 2939 2944 2965 2966 2996 2999 3004 3009 3012 3023 3026 3031 3039 3043 3077", "structure_Å": "Ta1 0.00 0.00 2.28; C2 3.43 1.75 3.67; H3 4.03 2.49 4.21; H4 3.67 1.83 2.60; H5 3.70 0.75 4.02; C6 1.93 2.04 3.90; C7 1.66 3.50 3.50; H8 2.36 4.16 4.02; H9 1.79 3.64 2.42; H10 0.64 3.81 3.77; C11 1.62 1.87 5.40; H12 2.21 2.59 5.99; H13 0.55 2.05 5.60; H14 1.88 0.86 5.74; N15 1.11 1.11 3.14; C16 -2.98 0.72 2.81; H17 -2.95 0.66 3.91; H18 -3.85 1.35 2.52; H19 -3.16 -0.29 2.41; N20 -1.74 1.29 2.28; C21 -1.62 2.67 2.75; H22 -2.55 3.22 2.54; H23 -0.80 3.18 2.23; H24 -1.43 2.70 3.84; C25 1.36 -3.17 2.51; H26 1.27 -3.08 3.61; H27 2.14 -3.92 2.28; H28 0.41 -3.54 2.11; N29 1.71 -1.86 1.94; C30 3.02 -1.45 2.49; H31 3.80 -2.20 2.24; H32 2.94 -1.37 3.58; H33 3.31 -0.48 2.09; C34 -1.62 -2.32 3.32; H35 -2.65 -2.17 3.71; H36 -1.70 -2.45 2.23; H37 -1.25 -3.27 3.74; N38 -0.75 -1.21 3.68; C39 -0.60 -1.12 5.12; H40 -0.14 -2.04 5.52; H41 -1.58 -1.00 5.61; H42 0.03 -0.27 5.39; H43 -2.26 1.69 0.72; Ta(s) -0.06 -0.04 -0.82; Si(s) 1.60 -1.78 0.10; Si(s) -3.71 1.72 -0.35"}}, "notes": ["Ta((CH3)3CN)(N(CH3)2)3* is taken as it lands from the gas, with no full bond from its Ta to the slab. A form with one may be much lower, and may be the one in which it lands on another face.", "Whatever has over nine atoms other than H is in a wider cell than the rest. Each energy is taken against its own cell's clean slab."], "run_times": ["a search for a fragment's poses with the learned potential PET-MAD (158 atoms): 2,536 s on 16 vCPUs (AMD EPYC).", "a search for a step's saddles with the learned potential PET-MAD (159 atoms): 3,477 s on 16 vCPUs (AMD EPYC).", "rev-vdW-DF2 search for a saddle and its ends in our DFT code, with the learned potential PET-MAD choosing the steps, 2 runs (159 atoms): 2,444 to 2,545 s each on 16 vCPUs (AMD EPYC).", "rev-vdW-DF2 relaxation of a slab in our DFT code (116 atoms): 125 s on 16 vCPUs (AMD EPYC).", "rev-vdW-DF2 single point on a slab in our DFT code, with a search for lower electronic states, 3 runs (116 to 159 atoms): 71 to 1,035 s each on 16 vCPUs (AMD EPYC, Intel Xeon).", "r²SCAN+rVV10 single point on a slab in our DFT code, with a search for lower electronic states, 2 runs (116 to 159 atoms): 283 to 338 s each on 16 vCPUs (AMD EPYC, Intel Xeon).", "optB88-vdW single point on a slab in our DFT code, with a search for lower electronic states, 2 runs (116 to 159 atoms): 76 to 97 s each on 16 vCPUs (AMD EPYC, Intel Xeon).", "RPBE single point on a slab in our DFT code, with a search for lower electronic states, 2 runs (116 to 159 atoms): 64 to 89 s each on 16 vCPUs (AMD EPYC, Intel Xeon).", "searches for saddles and their ends with a learned potential, and not DFT (159 atoms): 26 s on one shared H100.", "rev-vdW-DF2 force constants of an adsorbate by finite differences in our DFT code, 8 runs (159 atoms): 1,247 to 5,407 s each on 16 vCPUs (AMD EPYC, Intel Xeon)."]}